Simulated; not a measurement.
{"fragment": "CH3CH2C(O)CHCHCHCH", "formula": "C7H9O", "face": "Ni(111)", "about": "Part of a network of reactions for the thermal atomic layer deposition of Ni on itself. The slab was cut from the crystal at rev-vdW-DF2's lattice (a = 3.497 Å), and is 6.1 Å thick, with its lowest 50% of atoms held. It's a magnet in rev-vdW-DF2, with up to 0.7 μB on an atom, and the learned potentials that proposed its structures take no spin. In rev-vdW-DF2's tests of this slab with Cl, CO and an adatom, a finer k-mesh than the energies' moved an energy of adsorption by up to 0.01 eV (0.8%), a wider cell (where the site was the same) by 0.007 eV (0.4%), and more held layers by 0.01 eV (0.6%), where the percentages are of those energies' mean size. r²SCAN+rVV10 makes the clean slab a stronger magnet than rev-vdW-DF2 does (0.81 μB an atom against 0.65), and can stand apart on it: counted from CH₄ and H₂, it puts a C atom 0.48 eV higher, against at most 0.13 on the pure metals without spin.", "method": "Plane-wave PAW DFT. rev-vdW-DF2 made the structures and vibrations, from starts that learned potentials proposed, and r²SCAN+rVV10, optB88-vdW and RPBE are single points on those structures. optB88-vdW is close kin to rev-vdW-DF2, so their agreement shows little, and RPBE has no dispersion, so it binds large fragments too weakly. A star marks what is adsorbed. Each fragment is alone in its cell on a clean face, where a film that grows is crowded and rough. Energies are electronic, with no zero-point energy unless they say so. The slab is Ni64, with its lowest 32 atoms held, in a cell of 0.85 nm² by 25 Å, with a dipole correction. Its k-mesh is 2×2 shifted for structures and 3×3 shifted for energies, which are extrapolated from a Gaussian smearing of 0.2 eV. Each energy had a search for lower electronic states. rev-vdW-DF2's also tested for a magnet, and the other methods have spin only where it found one. Free molecules and solids were relaxed in rev-vdW-DF2 too, in cells and meshes of their own, and each method has one cutoff for them and the slab. Atoms count as bonded within 1.22 times the sum of their covalent radii plus 0.1 Å, and hollows of different stacking aren't told apart. Wavenumbers are with the slab held still, so by the reduced mass the stretch of a bond to one of its atoms is too low, by up to about half where that atom is much the lighter.", "search": "The learned potential PET-MAD relaxed 112 starts, which were made by docking it at random sites. It then tried 96 changes to the lowest. Another learned potential relaxed 144 more starts. DFT relaxed 5 of the proposed structures.", "known_errors": ["Against 9 binding energies of H, O and small molecules on Ru, Rh and Ir, derived from measurements, the mean absolute error was 0.33 eV (29% of the mean size) in rev-vdW-DF2, 0.49 (43%) in r²SCAN+rVV10, 0.33 (29%) in optB88-vdW and 0.29 (25%) in RPBE. In rev-vdW-DF2, all of them were too strong. RPBE's error is mostly that of NH₃ and two alkanes, which it binds too weakly or not at all. In rev-vdW-DF2, 7 differences between them of over 0.2 eV (0.61 on average) were 25% off, and 100% had the right sign. So rev-vdW-DF2 missed our pass mark (0.2 eV and 25%, with differences under 50% off and 85% right in sign). Trends between faces are barely tested. No measured case had a halogen, a precursor or a large ligand, or was on Mo or a compound.", "A random 75 early fragments were searched again, about three times as hard and from another seed. In rev-vdW-DF2 that found a state over 0.1 eV lower (3% of a mean formation energy) in 6 of them, by at most 0.8 eV. The larger ones among them had had about 50 to 65 starts on PET-MAD, where later ones have 112."], "first_starts_that_became_something_else_on_PET-MAD": {"CH3CH2C(O)CHCHCCH* + H*": 3, "cyclo[CH(C(CH2CH3)(O))CHCHCH]*": 1}, "formation_energy_eV": {"reaction": "7 CH4(g) + H2O(g) → CH3CH2C(O)CHCHCHCH* + 10.5 H2(g)", "rev-vdW-DF2": 5.9, "r²SCAN+rVV10": 6.46, "optB88-vdW": 5.9, "RPBE": 9.02, "range": "3.12 eV, 46% of their mean size (0.56 eV without RPBE)", "signs": "agree"}, "in_rev-vdW-DF2": {"bonded": "C to 3 Ni; C to 1 Ni (×4); O to 1 Ni", "bonds_to_the_slab_Å": {"C1–Ni(s)": [1.89, 2.03, 2.08], "C3–Ni(s)": [2.06], "C5–Ni(s)": [2.04], "C7–Ni(s)": [2.02], "C9–Ni(s)": [2.1], "O10–Ni(s)": [1.96]}, "own_bonds_Å": {"C1–C3": 1.43, "C3–C5": 1.46, "C5–C7": 1.45, "C7–C9": 1.47, "C9–O10": 1.32, "C9–C11": 1.52, "C11–C14": 1.52}, "bader_charge_e": -0.91, "bader_charges_e": {"C1": -0.38, "C3": -0.08, "C5": -0.11, "C7": -0.13, "C9": 0.58, "O10": -1.05, "C11": 0.05, "C14": 0.02}, "work_function_eV": {"clean": 5.33, "with_it": 4.25}, "d_band_centre_of_the_bonded_atoms_when_clean_eV": -1.46, "moment_of_the_cell_μB": {"clean": 41.45, "with_it": 39.76}, "largest_move_of_a_slab_atom_Å": 0.12, "wavenumbers_cm-1": "67 92 102 130 149 194 234 246 267 309 326 348 401 454 469 505 586 640 688 750 806 825 842 890 944 978 1024 1031 1066 1102 1146 1197 1224 1238 1271 1323 1350 1356 1370 1398 1418 1429 2704 2842 2883 2956 2974 2976 2989 2993 3020", "poses_and_their_eV_above_it_on_the_structures_mesh": [["C to 3 Ni; C to 1 Ni (×4); O to 1 Ni", 0.0], ["C to 3 Ni; C to 1 Ni (×4); O to 1 Ni", 0.03], ["C to 3 Ni; C to 1 Ni (×4); O to 2 Ni", 0.06], ["C to 3 Ni (×2); C to 1 Ni (×2); H to 1 Ni; O to 1 Ni", 0.1]], "structure_Å": "C1 0.00 0.00 1.43; H2 0.04 -0.99 1.96; C3 -0.87 0.95 2.05; H4 -1.60 0.59 2.78; C5 -0.75 2.39 1.92; H6 -1.62 2.97 2.28; C7 0.50 3.13 1.89; H8 1.41 2.61 2.22; C9 0.50 4.59 2.08; O10 -0.63 5.25 1.86; C11 1.45 5.14 3.12; H12 2.44 4.68 2.97; H13 1.08 4.77 4.09; C14 1.56 6.66 3.18; H15 2.19 6.97 4.03; H16 0.57 7.13 3.28; H17 2.02 7.06 2.25; Ni(s) -1.41 0.59 0.09; Ni(s) -0.13 -1.55 0.06; Ni(s) 1.17 0.56 0.05; Ni(s) -0.13 2.74 0.01; Ni(s) 1.15 4.85 0.10; Ni(s) -1.39 4.93 0.09"}, "run_times": ["a search for a fragment's poses with the learned potential PET-MAD (81 atoms): 855 s on 16 vCPUs (AMD EPYC).", "relaxations with a learned potential, and not DFT (81 atoms): 17 s on one shared H100.", "rev-vdW-DF2 relaxation of a slab, 6 runs (64 to 81 atoms): 78 to 595 s each on 16 vCPUs (AMD EPYC, Intel Xeon).", "rev-vdW-DF2 single point on a slab, with a search for lower electronic states, 3 runs (64 to 81 atoms): 123 to 237 s each on 16 vCPUs (AMD EPYC).", "r²SCAN+rVV10 single point on a slab, with a search for lower electronic states, 2 runs (64 to 81 atoms): 859 to 1,002 s each on 16 vCPUs (AMD EPYC, Intel Xeon).", "optB88-vdW single point on a slab, with a search for lower electronic states, 2 runs (64 to 81 atoms): 171 to 463 s each on 16 vCPUs (AMD EPYC, Intel Xeon).", "RPBE single point on a slab, with a search for lower electronic states, 2 runs (64 to 81 atoms): 147 to 187 s each on 16 vCPUs (AMD EPYC, Intel Xeon).", "rev-vdW-DF2 force constants of an adsorbate by finite differences in the DFT code, 3 runs (81 atoms): 843 to 2,016 s each on 16 vCPUs (AMD EPYC, Intel Xeon)."]}